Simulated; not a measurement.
{"formula": "Ca2Pd2Pt2P3", "space_group": "I-4m2", "property": "relaxed structure and formation energy", "method": {"name": "r²SCAN", "program": "our DFT code", "known_error": "On compounds other than oxides and halides in our tests, it missed measured formation enthalpies by 0.06 eV per atom and volumes by 1.6% on average. Its competing phases and elements may have used any of our builds. Put on one zero, their energies agreed within 0.13 meV per atom in nine of ten, but about one magnetic run in fifty ended in another state."}, "notes": ["A learned potential took the relaxation's first steps, and DFT finished it. No distortion of lower symmetry was looked for, except any that an order of spins or orbitals brings, so the crystal may be unstable against one.", "The values with spin–orbit coupling rest on a further run, with no atom moved. All the others leave it out. In our tests on six compounds, our DFT code and VASP differed by 0.01 eV per atom on average in the coupling's effect on the formation energy.", "The hull is built from a list of measured and predicted phases of these elements, in the same method. Most of those were relaxed by a learned potential and then loosely by DFT, which in a few left the potential's cell as it was.", "In our tests the cohesive energies of 22 transition metals missed by 0.4 eV per atom on average, and a compound carries its elements' errors in proportion.", "The states at the Fermi level are averaged over about 0.1 eV.", "A label such as P1 counts that element's sites, in the structure's order.", "Our list of phases has no other structure of this formula, so none was compared."], "values": {"formation_energy_eV_per_atom": -1.063, "energy_above_hull_meV_per_atom": 0, "cohesive_energy_eV_per_atom": 4.83, "band_gap_eV": 0.0, "states_at_fermi_level_per_eV_per_atom": 0.34, "unenhanced_sommerfeld_coefficient_mJ_per_K2_per_mol_of_atoms": 0.8, "density_g_per_cm3": 8.02, "volume_Å3_per_atom": 17.86, "magnetic_order": "none", "formation_energy_with_spin_orbit_eV_per_atom": -1.047, "band_gap_with_spin_orbit_eV": 0.0, "states_at_fermi_level_with_spin_orbit_per_eV_per_atom": 0.35, "dimensions_of_bonding": 3, "is_polar": false, "nearest_neighbours_Å": {"Pt–P": 2.31, "Pd–P": 2.48, "Ca–P": 3.09}, "neighbours": {"Ca": "6 P at 3.09 Å, 4 Pt at 3.16 Å and 4 Pd (2 at 3.19 and 2 at 3.21 Å) [CaP₆ trigonal prism]", "Pd": "4 P (2 at 2.48 and 2 at 2.50 Å), 4 Pd at 2.90 Å and 4 Ca (2 at 3.19 and 2 at 3.21 Å)", "Pt": "3 P at 2.31 Å [PtP₃ trigonal plane]", "P1": "4 Pt at 2.31 Å and 4 Ca at 3.09 Å [distorted PPt₄Ca₄ triangular dodecahedron]", "P2": "1 Pt at 2.31 Å, 4 Pd (2 at 2.48 and 2 at 2.50 Å) and 4 Ca at 3.09 Å"}, "shortest_distances_of_other_pairs_Å": {"Pt–Pt": 3.59}, "lowest_mixture_of_other_formulas": [{"formula": "CaPtP", "space_group": "Pmc2_1", "share_of_atoms": 0.5, "formation_energy_eV_per_atom": -1.29, "structure_is_from": "the Materials Project"}, {"formula": "Ca3Pd20P6", "space_group": "Fm-3m", "share_of_atoms": 0.201, "formation_energy_eV_per_atom": -0.703, "structure_is_from": "Alexandria"}, {"formula": "CaPt4P6", "space_group": "C2/c", "share_of_atoms": 0.153, "formation_energy_eV_per_atom": -0.937, "structure_is_by_analogy": true}, {"formula": "CaPd4P2", "space_group": "Pnma", "share_of_atoms": 0.146, "formation_energy_eV_per_atom": -0.822, "structure_is_by_analogy": true}], "energy_above_that_mixture_meV_per_atom": -13}, "structure": {"cell": {"a": 4.107, "c": 19.061}, "sites": [["Ca", "4e", 0, 0, 0.1289], ["Pd", "4f", 0, 0.5, 0.4993], ["Pt", "4e", 0, 0, 0.3053], ["P", "2c", 0, 0.5, 0.25], ["P", "4e", 0, 0, 0.4262]], "relaxed_in": "r²SCAN", "before_relaxation": {"source": "a calculated one, made by putting other elements into a structure from the Materials Project or the Crystallography Open Database and relaxing it with the learned potential PET-OMat", "space_group": "I-4m2", "cell": {"a": 4.126, "c": 19.2}, "sites": [["Ca", "4e", 0, 0, 0.1306], ["Pd", "4f", 0, 0.5, 0.5014], ["Pt", "4e", 0, 0, 0.3061], ["P", "2c", 0, 0.5, 0.25], ["P", "4e", 0, 0, 0.4269]]}}, "notes_on_the_results": {"notes": ["Through its 6 P, Ca shares faces with 2 Ca, edges with 2 Ca, 4 Pd and 5 Pt, and corners with 8 Ca (Ca–P–Ca 124 to 140°), 8 Pd and 2 Pt. Through its 4 P, Pd shares edges with 4 Ca and 6 Pd, and corners with 8 Ca and 4 Pt. Through its 3 P, Pt shares edges with 5 Ca, and corners with 2 Ca, 4 Pd and 6 Pt (Pt–P–Pt 102 to 126°).", "The formation energy is relative to fcc Ca, fcc Pd (ferromagnetic in r²SCAN, unlike the real metal; the moments lower that metal by about 10 meV per Pd atom), fcc Pt and black P (measured enthalpies usually start from red P or else from white P, which lies higher).", "No lower state came from starting with parallel spins."]}, "run_times": {"relaxation_and_ground_state": ["The learned potential PET-MAD, first guess at the structure, which DFT may not use (9 atoms): 13 s on 4 vCPUs (AMD EPYC).", "Our DFT code, r²SCAN single point, 5 runs (9 atoms): from 12 s (243 k-points, light settings) to 23 s (576 k-points) on 4 vCPUs (AMD EPYC), summing to 81 s.", "Our DFT code, r²SCAN relaxation (9 atoms, 243 k-points, 5 steps): 24 s on 4 vCPUs (AMD EPYC).", "Our DFT code, r²SCAN single point with band energies (9 atoms, 288 k-points, bands at 157 k-points): 16 s on 16 vCPUs (AMD EPYC).", "Our DFT code, r²SCAN single point with density of states (9 atoms, 147 k-points, 1,176-point k-mesh for the density of states): 29 s on 4 vCPUs (AMD EPYC).", "Our DFT code, r²SCAN+SOC single point with density of states (9 atoms, 147 k-points, 1,176-point k-mesh for the density of states): 26 s on 16 vCPUs (AMD EPYC).", "Together these used 21 vCPU-minutes."]}}